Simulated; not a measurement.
{"material": "amorphous SiO₂/largely crystalline HfO₂ with an oxide layer of 50% Dy and 50% Hg", "family": "dipole layers between amorphous silica and largely crystalline hafnia", "design": {"dopant": "Hg", "codopant": "Dy", "share": 50}, "added_cations_1e14_per_cm2": {"Dy": 3.63, "Hg": 3.63}, "method": "Learned potentials made this structure. NEP89 quenched the two films, and PET-MAD relaxed them, and then, with every mass set to 25 u, melted the middle of the stack at 5000 K, held it at 3200 K for 4.5 ps, cooled it to 1400 K in 9 ps and then to 100 K, and relaxed it. r²SCAN in our DFT code at 500 eV (PAW, Γ point, dipole correction) then relaxed it for up to 12 steps, towards 0.12 eV/Å. Atoms tagged 0 stayed where the potentials put them, and those tagged 2 moved as one body. The undoped stacks' and crystalline oxides' values were calculated beforehand in our DFT code, with the same PAW files. A threshold shift is the vacuum step of a blank, which is the same stack with a layer of HfO₂, less this stack's. The learned potential is poor for open 4f shells, so it melted Y in place of Dy, and only the DFT relaxation tells the two apart. There Dy is trivalent, with its 4f electrons held in the core, so their levels are left out of the gap.", "check_against_measurements": "This method missed its check: for six elements, differences between mean shifts were 0.32 V off, where 0.25 was allowed and predicting no change gives 0.44. That supports a large change's direction, and not its size. The other quantities are unchecked. Measured with Dy alone, in other stacks: about −0.25 V from a 1 nm cap, of which an unknown share reached the interface (Van Elshocht et al., Journal of Vacuum Science and Technology B 27, 209, 2009). No measured shift was compared for Hg.", "limits": "There is no silicon channel, gate metal or fixed charge, and the layer was put at the interface by hand. The potentials have no explicit long-range electrostatics. PET-MAD's energies favour large dipoles more than r²SCAN's do, so it probably exaggerates differences between layers. The slab's free faces can set its gap. The melt's height is fixed by an assumed volume for each oxide, which the added thickness mostly repeats.", "note": "This is one small glass. Its step scatters from glass to glass by 0.6 to 1.2 V, depending on the layer, so only the mean of many is a prediction. A state's shares are as our DFT code divides it among the atoms, and another division would give other shares.", "caution": "Some of these results are doubtful; see the notes after them.", "zero_of_the_shifts": "The blank only adds HfO₂ to HfO₂, which should shift nothing, yet its vacuum step lies 0.26 ± 0.05 V from that of the stack with no layer, for an unknown cause. So the zero of these shifts is unsure by about that much, and those from the blank were mostly more negative than the measured ones.", "r2SCAN": {"vacuum_step_hafnia_less_silica_eV": -0.831, "slab_gap_eV": 0.201, "highest_filled_state_shares": {"O": 0.92, "Si": 0.0, "Hf": 0.01, "Dy": 0.06, "Hg": 0.01}, "lowest_empty_state_shares": {"O": 0.6, "Si": 0.01, "Hf": 0.01, "Dy": 0.01, "Hg": 0.36}, "threshold_shift_V": -1.075, "largest_force_left_eV_per_angstrom": 0.232, "dopants": {"Dy": {"effective_coordination_number": 5.08, "oxygen_bond_angstrom": 2.23, "share_of_its_oxygens_on_Si": 0.29, "share_of_its_oxygens_on_Hf": 0.59}, "Hg": {"effective_coordination_number": 2.32, "oxygen_bond_angstrom": 2.118, "share_of_its_oxygens_on_Si": 0.33, "share_of_its_oxygens_on_Hf": 0.56}}, "Si_O_Si_bridges": 44, "oxygens_on_one_Si": 8, "O_O_bonds": 0}, "structure_from_the_learned_potentials": {"cell_angstrom": [10.5, 10.5, 29.0], "elements": "O O O O O Si O Si O O O O Si O Si O Si O Si O O O O Si O Si Si Si O Si O O O Si O Si Si O Si Si O O Si O O Si O Si O O O O O O O Si Si O O O O Si O O O O O O Si O O Si O Hf O O O O Hf Hf O O Hf O O Hf O O Hf O Hf O O O O O Hf O Hf O O O O O O O Hf O O O Hf Hf Hf O O Hf O Hf Hf O O O Hf Hf Hf O O O O O O Hf Hf Hf O O Hf O O O O O O Hf Dy Hg O O Dy Hg O Dy O Hg O O Dy Hg O O O O", "tags": "000101110101011001100000000101101110000000101101110011000101111110111101122221211211221121212222121122221221211221121212221111222112111211111212111111111111111111", "positions_angstrom": [[1.98, 3.914, 7.838], [7.871, 2.614, 7.956], [5.545, 5.747, 6.46], [4.908, 8.194, 10.204], [4.013, 0.08, 5.88], [1.271, 1.904, 11.646], [3.786, 5.229, 10.75], [0.41, 4.98, 11.463], [9.98, 6.447, 5.078], [8.061, 0.971, 12.952], [4.756, 4.007, 8.228], [7.129, 9.356, 9.9], [0.583, 4.335, 8.568], [8.244, 7.014, 10.304], [3.971, 9.035, 11.224], [0.914, 9.46, 8.817], [7.845, 2.907, 6.341], [0.757, 3.434, 11.789], [1.972, 0.048, 9.39], [8.814, 4.104, 5.82], [8.344, 1.584, 5.505], [6.611, 7.559, 8.137], [1.002, 4.284, 5.424], [5.262, 9.753, 6.496], [1.362, 9.98, 6.304], [8.335, 0.04, 6.028], [10.143, 5.045, 5.918], [9.057, 0.688, 11.765], [5.351, 8.254, 5.872], [6.424, 5.235, 16.043], [0.103, 1.023, 12.342], [2.798, 0.661, 8.131], [9.289, 5.259, 11.87], [7.992, 8.519, 11.035], [2.728, 1.766, 12.327], [9.176, 7.733, 5.716], [5.084, 4.227, 6.658], [10.095, 8.07, 7.013], [2.203, 3.553, 6.25], [0.196, 9.522, 7.369], [6.27, 3.27, 6.09], [4.989, 9.603, 8.083], [4.367, 1.6, 12.103], [9.394, 0.018, 7.283], [8.722, 1.682, 10.45], [4.94, 4.214, 10.081], [2.123, 1.965, 5.945], [3.193, 6.099, 12.062], [9.191, 9.626, 11.254], [6.353, 4.994, 10.621], [6.756, 10.362, 6.367], [8.835, 9.25, 5.099], [3.462, 7.747, 12.125], [7.39, 8.105, 12.433], [10.26, 2.956, 8.74], [2.582, 0.539, 6.532], [6.294, 7.138, 6.59], [2.69, 9.615, 10.46], [7.734, 7.048, 5.909], [3.78, 5.482, 13.448], [8.495, 4.32, 9.694], [7.977, 5.463, 10.669], [7.309, 5.126, 17.468], [1.526, 5.938, 12.156], [1.395, 1.36, 10.131], [10.331, 5.324, 7.521], [4.78, 2.72, 10.847], [0.707, 5.203, 9.897], [8.771, 2.782, 9.279], [5.0, 1.9, 13.543], [3.7, 4.014, 5.842], [5.925, 8.699, 9.07], [7.046, 2.362, 18.299], [1.793, 7.363, 22.394], [5.291, 0.68, 23.922], [0.043, 0.993, 22.096], [5.29, 3.487, 23.86], [6.685, 9.469, 15.062], [8.794, 2.113, 22.389], [5.299, 1.019, 18.412], [4.632, 10.465, 11.76], [1.791, 0.68, 23.917], [3.551, 3.719, 19.703], [7.013, 10.312, 18.17], [5.295, 8.74, 23.868], [5.294, 7.364, 22.398], [3.44, 5.146, 18.192], [1.805, 7.58, 20.299], [3.544, 10.028, 23.493], [3.515, 7.648, 18.393], [0.045, 10.03, 23.492], [5.42, 4.882, 19.737], [3.543, 0.994, 22.102], [8.794, 5.928, 23.919], [5.288, 5.926, 23.922], [7.047, 8.772, 21.917], [0.153, 8.39, 16.528], [0.043, 6.246, 22.1], [8.646, 1.081, 18.266], [5.268, 7.63, 20.283], [1.792, 5.926, 23.915], [3.543, 6.247, 22.099], [1.789, 3.487, 23.854], [7.042, 6.248, 22.106], [6.99, 7.509, 18.413], [3.536, 3.516, 21.904], [0.04, 4.776, 23.484], [5.334, 10.139, 20.044], [0.043, 8.767, 21.914], [8.684, 4.88, 19.808], [0.019, 3.741, 19.755], [3.539, 4.777, 23.486], [5.292, 2.112, 22.393], [8.793, 2.362, 20.255], [1.77, 4.871, 20.071], [7.044, 10.03, 23.498], [5.252, 2.363, 20.228], [1.792, 2.112, 22.386], [7.051, 9.002, 19.774], [1.796, 8.738, 23.863], [8.792, 3.488, 23.858], [0.038, 3.518, 21.901], [1.821, 6.313, 18.637], [5.152, 6.47, 18.475], [0.057, 9.049, 19.844], [8.875, 10.153, 19.838], [7.041, 3.521, 21.907], [7.043, 0.998, 22.108], [8.795, 8.739, 23.871], [0.115, 10.035, 17.774], [5.265, 1.148, 16.376], [7.041, 4.778, 23.491], [7.054, 3.651, 19.789], [3.557, 9.081, 19.806], [8.788, 7.602, 20.247], [8.798, 0.681, 23.919], [8.76, 6.394, 18.401], [1.819, 2.402, 20.176], [1.806, 1.837, 15.898], [5.26, 6.324, 16.426], [10.413, 2.361, 18.243], [3.552, 8.77, 21.912], [1.739, 10.116, 19.984], [8.794, 7.366, 22.399], [6.937, 0.979, 14.878], [3.042, 6.407, 15.107], [8.729, 1.272, 16.266], [3.673, 2.501, 18.086], [4.042, 2.586, 15.589], [9.07, 4.631, 14.408], [9.066, 7.262, 16.46], [7.941, 8.038, 14.516], [0.096, 5.105, 18.138], [0.509, 0.505, 15.0], [1.718, 7.12, 16.475], [3.619, 10.352, 18.212], [1.843, 1.11, 18.287], [10.256, 3.294, 16.234], [5.787, 3.819, 15.662], [0.071, 7.575, 18.465], [7.277, 5.859, 14.781], [10.074, 9.149, 14.751]]}, "structure_after_r2SCAN": {"cell_angstrom": [10.5, 10.5, 29.0], "elements": "O O O O O Si O Si O O O O Si O Si O Si O Si O O O O Si O Si Si Si O Si O O O Si O Si Si O Si Si O O Si O O Si O Si O O O O O O O Si Si O O O O Si O O O O O O Si O O Si O Hf O O O O Hf Hf O O Hf O O Hf O O Hf O Hf O O O O O Hf O Hf O O O O O O O Hf O O O Hf Hf Hf O O Hf O Hf Hf O O O Hf Hf Hf O O O O O O Hf Hf Hf O O Hf O O O O O O Hf Dy Hg O O Dy Hg O Dy O Hg O O Dy Hg O O O O", "tags": "000101110101011001100000000101101110000000101101110011000101111110111101122221211211221121212222121122221221211221121212221111222112111211111212111111111111111111", "positions_angstrom": [[1.98, 3.914, 7.838], [7.871, 2.614, 7.956], [5.545, 5.747, 6.46], [4.932, 8.194, 10.192], [4.013, 0.08, 5.88], [1.251, 1.91, 11.598], [3.762, 5.247, 10.631], [0.429, 4.99, 11.438], [9.98, 6.447, 5.078], [8.035, 1.156, 12.866], [4.756, 4.007, 8.228], [7.144, 9.404, 9.822], [0.583, 4.335, 8.568], [8.211, 7.039, 10.348], [3.981, 9.037, 11.191], [0.914, 9.46, 8.817], [7.845, 2.907, 6.341], [0.721, 3.436, 11.778], [1.967, 0.049, 9.377], [8.814, 4.104, 5.82], [8.344, 1.584, 5.505], [6.611, 7.559, 8.137], [1.002, 4.284, 5.424], [5.262, 9.753, 6.496], [1.362, 9.98, 6.304], [8.335, 0.04, 6.028], [10.143, 5.045, 5.918], [9.027, 0.724, 11.723], [5.351, 8.254, 5.872], [6.388, 5.083, 15.733], [0.081, 1.022, 12.284], [2.798, 0.661, 8.131], [9.294, 5.268, 11.847], [7.911, 8.571, 11.012], [2.708, 1.773, 12.267], [9.176, 7.733, 5.716], [5.084, 4.227, 6.658], [10.095, 8.07, 7.013], [2.203, 3.553, 6.25], [0.196, 9.522, 7.369], [6.27, 3.27, 6.09], [4.989, 9.603, 8.083], [4.34, 1.618, 11.982], [9.394, 0.018, 7.283], [8.715, 1.672, 10.396], [4.91, 4.213, 9.987], [2.123, 1.965, 5.945], [3.219, 6.094, 11.96], [9.124, 9.638, 11.303], [6.324, 4.992, 10.562], [6.756, 10.362, 6.367], [8.835, 9.25, 5.099], [3.453, 7.742, 12.075], [7.142, 8.218, 12.342], [10.26, 2.956, 8.74], [2.582, 0.539, 6.532], [6.294, 7.138, 6.59], [2.697, 9.622, 10.44], [7.734, 7.048, 5.909], [3.856, 5.437, 13.303], [8.506, 4.337, 9.683], [7.921, 5.479, 10.614], [7.267, 4.998, 17.152], [1.551, 5.925, 12.138], [1.373, 1.371, 10.09], [10.331, 5.324, 7.521], [4.733, 2.722, 10.737], [0.715, 5.218, 9.885], [8.771, 2.794, 9.259], [4.981, 1.974, 13.394], [3.7, 4.014, 5.842], [5.927, 8.708, 9.047], [6.977, 2.261, 17.931], [1.681, 7.25, 22.038], [5.179, 0.567, 23.566], [-0.069, 0.88, 21.74], [5.178, 3.374, 23.504], [6.936, 9.788, 15.091], [8.682, 2.0, 22.033], [5.194, 0.915, 18.092], [4.631, 10.48, 11.705], [1.679, 0.567, 23.561], [3.445, 3.629, 19.361], [6.947, 10.241, 17.891], [5.183, 8.627, 23.512], [5.182, 7.251, 22.043], [3.348, 5.046, 17.812], [1.722, 7.493, 19.918], [3.432, 9.916, 23.138], [3.422, 7.555, 18.01], [-0.067, 9.918, 23.136], [5.33, 4.784, 19.363], [3.431, 0.881, 21.746], [8.682, 5.814, 23.563], [5.176, 5.813, 23.566], [6.935, 8.659, 21.561], [0.005, 8.336, 16.218], [-0.069, 6.133, 21.744], [8.575, 0.948, 18.129], [5.16, 7.524, 19.905], [1.68, 5.814, 23.559], [3.431, 6.134, 21.743], [1.677, 3.374, 23.499], [6.93, 6.135, 21.751], [6.87, 7.424, 18.027], [3.424, 3.404, 21.549], [-0.072, 4.663, 23.128], [5.212, 10.04, 19.713], [-0.069, 8.654, 21.558], [8.653, 4.758, 19.416], [-0.053, 3.636, 19.467], [3.427, 4.664, 23.13], [5.18, 1.999, 22.037], [8.649, 2.218, 19.893], [1.6, 4.815, 19.627], [6.932, 9.917, 23.142], [5.153, 2.279, 19.848], [1.68, 1.999, 22.03], [6.913, 8.892, 19.456], [1.684, 8.625, 23.507], [8.68, 3.375, 23.502], [-0.074, 3.405, 21.545], [1.768, 6.281, 18.228], [5.053, 6.367, 18.129], [-0.05, 8.925, 19.52], [8.756, 10.047, 19.622], [6.929, 3.408, 21.551], [6.931, 0.885, 21.752], [8.683, 8.626, 23.515], [-0.159, 9.956, 17.491], [5.07, 1.073, 16.067], [6.929, 4.664, 23.135], [6.952, 3.55, 19.431], [3.436, 8.983, 19.465], [8.651, 7.492, 19.873], [8.686, 0.568, 23.563], [8.615, 6.342, 18.078], [1.731, 2.325, 19.817], [1.722, 1.765, 15.631], [5.209, 6.16, 16.066], [10.319, 2.221, 18.014], [3.44, 8.657, 21.556], [1.606, 10.02, 19.595], [8.682, 7.253, 22.043], [6.834, 1.33, 14.698], [2.952, 6.37, 14.86], [8.813, 1.543, 15.911], [3.561, 2.419, 17.75], [3.88, 2.576, 15.389], [8.93, 4.512, 14.031], [8.942, 7.197, 16.148], [7.768, 8.106, 14.388], [-0.005, 4.903, 17.535], [0.472, 0.422, 14.744], [1.591, 7.096, 16.142], [3.52, 10.249, 17.874], [1.755, 1.021, 17.931], [9.797, 3.338, 16.247], [5.883, 3.61, 15.377], [-0.031, 7.414, 18.135], [7.24, 5.77, 14.495], [9.942, 9.104, 14.473]]}, "notes_on_the_results": {"known_limit": "Where our DFT code holds a lanthanide's 4f shell in the core, it uses pslibrary's PAW files with an added f projector. That projector was set by agreement with VASP, so a repeat in VASP isn't wholly independent. "}, "run_times": ["melt and quench of 2 cells with the learned potential PET-MAD, 64 runs (162 atoms): 2,277 to 5,205 s each on 4 vCPUs (AMD EPYC, Intel Xeon).", "r²SCAN relaxation in our DFT code, 122 runs (162 atoms): 187 to 1,549 s each on 16 vCPUs (AMD EPYC, Intel Xeon).", "HSE06 single point in our DFT code, 3 runs (162 atoms): 560 to 1,473 s each on 16 vCPUs (AMD EPYC, Intel Xeon)."]}